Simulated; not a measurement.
{"formula": "Mg3Fe4V6O24", "space_group": "P-1", "property": "dielectric response", "method": {"name": "r²SCAN+U (U = 2.5 eV on Fe and 1 eV on V) finite displacements for the vibrations and the Born charges, by forces and Berry phases, and HSE06 perturbation theory for the electronic permittivity, at 0 K, in its magnetic order", "program": "dft", "known_error": "In our tests of this method on magnetic insulators in which HSE06 gave a value, most of them with a U, the electronic permittivity was typically 5% from the measured one (12 crystals, whose mean errors reached 10%), and the static one typically 7% (15, many measured at room temperature, whose mean errors reached 21%)."}, "notes": ["Perturbation theory here doesn't take r²SCAN with spin, so the electronic permittivity is HSE06's, on the same structure.", "The indices and the reflectance, at normal incidence, hold well below the gap and above the vibrations, and the polarisability is by Clausius and Mossotti's relation. A single permittivity is a mean over directions, and the single index and the reflectance follow from the mean electronic permittivity. The principal indices are listed lowest first, and the birefringence is their spread.", "Tensors have x along a and y in the plane of a and b, and a Born tensor is that of the atom at its site's listed position, with a row for each direction of the field. An element's sites are numbered in the structure's order.", "The listed frequencies are harmonic, at Γ and transverse, with each degenerate set given once, and a negative one is imaginary. Stability away from Γ wasn't calculated.", "The remaining notes are on the crystal's structure and ground state.", "In our tests on oxides, the gap in r²SCAN with a U missed measured ones by 0.5 eV on average, and was about as often too wide as too narrow.", "r²SCAN+U can choose the wrong magnetic order, or give one to a crystal that really has none."], "structure": {"cell": {"a": 6.657, "b": 8.053, "c": 9.738, "alpha": 105.12, "beta": 106.13, "gamma": 101.99}, "sites": [["Mg", "1a", 0, 0, 0], ["Mg", "2i", 0.2784, 0.7967, 0.2902], ["Fe", "2i", 0.0495, 0.7133, 0.5168], ["Fe", "2i", 0.3804, 0.4552, 0.1107], ["V", "2i", 0.0997, 0.5916, 0.8322], ["V", "2i", 0.225, 0.1559, 0.7739], ["V", "2i", 0.3953, 0.2271, 0.3707], ["O", "2i", 0.0123, 0.2142, 0.6666], ["O", "2i", 0.0692, 0.5518, 0.6421], ["O", "2i", 0.1194, 0.8017, 0.9141], ["O", "2i", 0.1313, 0.5357, 0.1527], ["O", "2i", 0.1866, 0.9384, 0.6922], ["O", "2i", 0.219, 0.1997, 0.9583], ["O", "2i", 0.2325, 0.2796, 0.4689], ["O", "2i", 0.2584, 0.0184, 0.2349], ["O", "2i", 0.332, 0.5361, 0.9225], ["O", "2i", 0.3589, 0.7692, 0.4995], ["O", "2i", 0.4425, 0.3753, 0.2789], ["O", "2i", 0.473, 0.2684, 0.7719]], "relaxed_in": "r²SCAN+U (U = 2.5 eV on Fe and 1 eV on V)", "starting_structure": "a calculated one from the Materials Project"}, "values": {"static_permittivity": null, "electronic_permittivity": 4.16, "ionic_permittivity": null, "refractive_index": 2.04, "principal_refractive_indices": [1.996, 2.049, 2.071], "birefringence": 0.075, "reflectance_below_the_gap": 0.117, "electronic_polarisability_Å3_per_formula_unit": 56.5, "static_permittivity_tensor": null, "electronic_permittivity_tensor": [[4.25, 0.01, -0.05], [0.01, 4.06, -0.11], [-0.05, -0.11, 4.17]], "born_charges_e": [{"site": "Mg1", "mean": 2.61, "tensor": [[2.32, 0.07, -0.12], [-0.14, 2.84, 0.57], [-0.56, -0.32, 2.68]]}, {"site": "Mg2", "mean": 2.38, "tensor": [[2.63, 0.02, 0.08], [-0.09, 2.5, 0.03], [-0.04, -0.01, 2.02]]}, {"site": "Fe1", "mean": 4.59, "tensor": [[4.94, -0.19, -0.14], [0.09, 4.27, 0.42], [-0.23, 0.02, 4.54]]}, {"site": "Fe2", "mean": 4.37, "tensor": [[4.36, 0.24, -0.08], [0.17, 4.01, -1.01], [0.12, 0.12, 4.74]]}, {"site": "V1", "mean": 4.21, "tensor": [[4.72, -0.25, -0.03], [-0.52, 3.57, -0.37], [-0.06, -0.28, 4.35]]}, {"site": "V2", "mean": 4.24, "tensor": [[3.76, 0.11, -0.1], [0.12, 4.61, 0.47], [0.51, 0.12, 4.35]]}, {"site": "V3", "mean": 4.16, "tensor": [[4.66, -0.05, 0.15], [0.12, 4.04, -0.43], [-0.28, -0.77, 3.77]]}, {"site": "O1", "mean": -2.22, "tensor": [[-2.21, 0.76, -0.78], [0.79, -1.9, 0.98], [-1.2, 1.14, -2.55]]}, {"site": "O2", "mean": -2.37, "tensor": [[-0.99, 0.31, 0.56], [-0.12, -2.01, 0.62], [0.57, 0.32, -4.09]]}, {"site": "O3", "mean": -1.55, "tensor": [[-1.03, 0.69, 0.39], [0.72, -2.35, -0.85], [0.51, -0.88, -1.27]]}, {"site": "O4", "mean": -2.11, "tensor": [[-3.65, -1.17, 0.35], [-0.67, -1.61, 0], [0.41, 0.09, -1.06]]}, {"site": "O5", "mean": -2.03, "tensor": [[-0.87, 0.22, 0.14], [0.43, -3.61, -1.94], [0.16, -1.43, -1.61]]}, {"site": "O6", "mean": -2.07, "tensor": [[-1.13, -0.18, 0.64], [-0.2, -1.38, -0.25], [0.79, -0.28, -3.72]]}, {"site": "O7", "mean": -2.13, "tensor": [[-4.2, 0.17, 1.32], [-0.32, -0.78, 0.05], [1.4, -0.03, -1.4]]}, {"site": "O8", "mean": -1.71, "tensor": [[-1.07, -0.14, -0.25], [-0.15, -2.37, -1.15], [-0.19, -0.69, -1.68]]}, {"site": "O9", "mean": -2.5, "tensor": [[-3.65, 0.96, -1.03], [0.8, -1.77, 0.96], [-1.05, 0.82, -2.09]]}, {"site": "O10", "mean": -2.28, "tensor": [[-3.66, 0.22, -1.52], [0.62, -1.11, 0.41], [-1.11, 0.41, -2.06]]}, {"site": "O11", "mean": -2.24, "tensor": [[-0.9, -0.54, 0.39], [-0.35, -3.32, 2.08], [0.24, 2.04, -2.49]]}, {"site": "O12", "mean": -2.06, "tensor": [[-2.88, -1.21, -0.03], [-1.37, -2.21, -0.33], [-0.26, -0.56, -1.1]]}], "infrared_active_frequencies_cm-1": [-60, 104, 110, 126, 135, 156, 158, 164, 169, 185, 189, 202, 214, 224, 238, 244, 254, 258, 270, 276, 288, 298, 299, 313, 320, 335, 339, 346, 358, 363, 367, 384, 393, 399, 407, 425, 440, 455, 462, 475, 489, 507, 688, 721, 723, 773, 781, 819, 830, 846, 900, 928, 947, 987], "permittivity_that_each_adds": null, "other_optical_frequencies_cm-1": [98, 100, 110, 115, 127, 132, 145, 162, 167, 175, 179, 194, 200, 203, 217, 224, 234, 250, 257, 267, 281, 292, 296, 307, 319, 329, 339, 345, 353, 364, 378, 383, 394, 402, 408, 428, 434, 443, 453, 454, 470, 492, 716, 749, 762, 774, 793, 807, 829, 861, 892, 927, 970, 1001], "highest_polar_longitudinal_frequency_cm-1": 1038}, "ground_state": {"method": "r²SCAN+U", "program": "dft", "energy_above_hull_meV_per_atom": 2, "magnetic_order": "antiferromagnetic"}, "notes_on_the_results": {"notes": ["The static permittivity is too unsure to count as a result. A vibration at Γ is imaginary, at 60i cm⁻¹, so in r²SCAN+U the crystal would distort, unless zero-point motion or heat holds it. The ions' response holds only at a minimum. Moving the atoms along the vibration at 60i cm⁻¹ would lower the space group to P1. From the electrons and the real vibrations alone, the static permittivity would be principal values of 10.4, 11.9 and 12.8, with a mean of 11.7. That leaves out a polar vibration that came out imaginary or at zero, so a real crystal's value may be far higher for a field along that vibration's dipole.", "The lowest optical vibration's kinetic energy is 84% Mg and 13% O, and the highest one's 77% O and 22% V.", "By site, the lowest vibration's kinetic energy is 83% Mg1.", "The structure's symmetry forbids piezoelectricity.", "For comparison, the crystal was relaxed again and calculated wholly in PBEsol, with a U of 3.5 eV on Fe and 2.4 eV on V. Its volume there is 0.1% smaller. Its gap on the k-mesh is then 2.13 eV. That gives a mean electronic permittivity of 5.00 and no firm static one, with the lowest vibration at 41i cm⁻¹. That relaxation, and any run in PBEsol with phonons or Berry phases, count in this record's times, but not in its values."]}, "run_times": {"this_property": ["r²SCAN+U finite-difference Γ-point phonons with their ground state (37 atoms, 36 k-points, spin-polarised): 1.8 h on 16 vCPUs (AMD EPYC).", "r²SCAN+U single point with Berry-phase polarisation, 112 runs (37 atoms, 60 k-points, spin-polarised): 56 to 86 s each on 16 vCPUs (AMD EPYC), summing to 2.1 h.", "HSE06 single point (37 atoms, 12 k-points, spin-polarised): 1.7 min on 16 vCPUs (AMD EPYC).", "HSE06 DFPT permittivity and Born charges with their ground state (37 atoms, 12 k-points, further k-points of its own for the field's response, spin-polarised): 13 min on 32 vCPUs (AMD EPYC).", "PBEsol+U single point, 2 runs (37 atoms, spin-polarised): 33 s (36 k-points) and 71 s (96 k-points) on 16 vCPUs (AMD EPYC).", "PBEsol+U relaxation (37 atoms, 36 k-points, spin-polarised, 5 steps): 62 s on 16 vCPUs (AMD EPYC).", "PBEsol+U single point with band energies, 2 runs (37 atoms, 96 k-points, spin-polarised): 88 s (bands at 22 k-points) and 2.3 min (bands at 92 k-points) on 16 vCPUs (AMD EPYC).", "PBEsol+U DFPT Γ-point phonons, permittivity and Born charges with their ground state (37 atoms, 36 k-points, further k-points of its own for the field's response, spin-polarised): 25 min on 16 vCPUs (AMD EPYC).", "Together these used 78 vCPU-hours."]}}